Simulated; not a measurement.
{"formula": "ZnVF5", "space_group": "P2_1/c", "property": "relaxed structure and formation energy", "method": {"name": "r²SCAN+U (U = 1 eV on V)", "program": "dft", "known_error": "On oxides and halides with a U in our tests, it missed measured formation enthalpies by 0.03 eV per atom and volumes by 1% on average. Its competing phases and elements may have used any of our builds. Put on one zero, their energies agreed within 0.13 meV per atom in nine of ten, but about one magnetic run in fifty ended in another state."}, "notes": ["The hull is built from a list of measured and predicted phases of these elements, in the same method. Most of those were relaxed by a learned potential and then loosely by DFT, which in a few left the potential's cell as it was.", "The energies of the metals with a U, and of O₂, F₂ and Cl₂, each have a shift that is fitted to measured formation enthalpies.", "In our tests on fluorides of Cr and Co, the method favoured the metal's higher valence by about 0.2 eV per metal atom, which bears on the energy above the hull.", "A label such as F1 counts that element's sites, in the structure's order.", "The formation energy is relative to hcp Zn, V's fitted energy and F₂'s fitted energy.", "In our tests on five chlorides and bromides, the gap in r²SCAN with a U was up to 1.5 eV too narrow. We have tested no fluoride, whose gap may be several eV too narrow.", "r²SCAN+U can choose the wrong magnetic order, or give one to a crystal that really has none."], "caution": "Some of these results are doubtful; see the notes after them.", "structure": {"cell": {"a": 5.02, "b": 9.695, "c": 7.467, "beta": 109.71}, "sites": [["Zn", "4e", 0.0292, 0.0125, 0.2351], ["V", "4e", 0.3937, 0.2425, 0.6231], ["F", "4e", 0.0824, 0.1186, 0.598], ["F", "4e", 0.1489, 0.1078, 1.0066], ["F", "4e", 0.2791, 0.6441, 0.3371], ["F", "4e", 0.3702, 0.5939, 0.7614], ["F", "4e", 0.35, 0.1749, 0.3604]], "relaxed_in": "r²SCAN+U (U = 1 eV on V)", "before_relaxation": {"source": "a calculated one from the Materials Project", "space_group": "P2_1/c", "cell": {"a": 5.218, "b": 9.892, "c": 7.626, "beta": 110.16}, "sites": [["Zn", "4e", 0.0179, 0.0065, 0.2481], ["V", "4e", 0.4009, 0.2465, 0.6045], ["F", "4e", 0.1075, 0.1143, 0.5773], ["F", "4e", 0.1501, 0.1072, 0.9952], ["F", "4e", 0.279, 0.6372, 0.3466], ["F", "4e", 0.3535, 0.5965, 0.7929], ["F", "4e", 0.3541, 0.1829, 0.3422]]}}, "values": {"formation_energy_eV_per_atom": -2.898, "energy_above_hull_meV_per_atom": 43, "band_gap_eV": 1.82, "gap_is_direct": true, "least_direct_gap_eV": 1.82, "density_g_per_cm3": 4.1, "volume_Å3_per_atom": 12.22, "magnetic_order": "ferromagnetic", "kind_of_order_is_decided_in_this_method": false, "net_moment_μB_per_formula_unit": 2.0, "dimensions_of_bonding": 3, "is_polar": false, "nearest_neighbours_Å": {"V–F": 1.88, "Zn–F": 1.94}, "neighbours": {"Zn": "6 F at 1.94 to 2.22 Å [ZnF₆ octahedron, uneven bonds, angles 71 to 120°]", "V": "6 F at 1.88 to 2.02 Å [VF₆ octahedron, angles 82 to 98°]", "F1, F3 and F4": "1 V at 1.88 to 1.93 Å and 1 Zn at 1.94 to 1.99 Å (V–F–Zn 137 to 170°)", "F2": "1 V at 1.91 Å and 2 Zn at 2.08 and 2.19 Å", "F5": "2 V at 2.01 and 2.02 Å and 1 Zn at 2.22 Å"}, "shortest_distances_of_other_pairs_Å": {"Zn–V": 3.27, "Zn–Zn": 3.43, "V–V": 3.74}, "lowest_mixture_of_other_formulas": [{"formula": "VF3", "space_group": "R-3c", "share_of_atoms": 0.571, "formation_energy_eV_per_atom": -3.192}, {"formula": "ZnF2", "space_group": "P4_2/mnm", "share_of_atoms": 0.429, "formation_energy_eV_per_atom": -2.605, "structure_is_from": "the Materials Project"}], "energy_above_that_mixture_meV_per_atom": 43}, "notes_on_the_results": {"notes": ["DFT reaches this structure both by itself and after a learned potential has taken the relaxation's first steps. No distortion of lower symmetry was looked for, except any that an order of spins or orbitals brings, so the crystal may be unstable against one.", "The lowest orders that were compared lie within 1 meV per magnetic atom of each other, so in this method the crystal would order only below about 10 K, if at all, unless other pairs of spins couple more strongly.", "Through its 6 F, Zn shares edges with 1 Zn and 1 V, and corners with 5 V. Through its 6 F, V shares an edge with 1 Zn, and corners with 5 Zn and 2 V (V–F–V 136°).", "Another structure of this formula, one from the Materials Project in space group C2/c, lies 7 meV per atom below the crystal. That structure has a formation energy of −2.905 eV per atom and 12.5 Å³ per atom, and is listed with 14 atoms in its primitive cell. On its own mesh of k-points, that structure's gap is 2.0 eV in r²SCAN+U (a full calculation may find another magnetic order, and a gap that differs by about 1 eV).", "The magnetic order is undecided, since the lowest states are too close to rank with confidence.", "The gap depends on the order: in r²SCAN+U and on the same k-points, another state, with opposed spins and no net moment, has a gap that is 0.07 eV wider.", "Occupations of the d shells' natural orbitals, out of 1 for each spin, with U = 1 eV on V: V, majority 0.99 × 2, 0.23, 0.16, 0.13 and minority 0.19, 0.15, 0.10, 0.07, 0.06.", "The electrons with a U may settle in several states, and this is the lowest that a search found in this cell.", "The band gap is direct, at the zone-boundary point k = (0.5, 0, 0). Both edges of the gap belong to the majority spin. The valence bands are as high at Γ, to within 0.01 eV. Here k is in the reciprocal axes of the conventional cell."]}, "run_times": {"relaxation_and_ground_state": ["The learned potential PET-OMat, first guess at the structure, which DFT may not use (28 atoms): 10 s on 4 vCPUs (Intel Xeon).", "r²SCAN+U single point, 26 runs (spin-polarised): from 11 s (28 atoms, 36 k-points, light settings) to 78 s (28 atoms, 120 k-points) on 16 vCPUs, summing to 12 min.", "r²SCAN+U single point, 3 runs (28 atoms, light settings): from 17 s to 29 s (both of those: 20 k-points, spin-polarised) on 4 vCPUs (AMD EPYC), summing to 66 s.", "r²SCAN+U search for the lowest filling of the orbitals, 3 runs (28 atoms, 6 k-points, spin-polarised, light settings): 24 s to 5.9 min each on 4 vCPUs (AMD EPYC), summing to 9.4 min.", "r²SCAN+U relaxation, 3 runs (28 atoms, spin-polarised): from 22 s (20 k-points, 6 steps) to 45 s (24 k-points, 11 steps) on 16 vCPUs, summing to 90 s.", "r²SCAN+U single point with band energies, 2 runs (28 atoms, 120 k-points, spin-polarised): 40 s (bands at 25 k-points) and 47 s (bands at 79 k-points) on 16 vCPUs.", "Together these used 4.6 vCPU-hours."]}}